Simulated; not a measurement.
{"material": "I4/mcm Fe₂B(101) on Fm-3m ThSe(100)", "family": "joints between two conductors", "design": {"substrate": "ThSe", "film": "Fe2B", "fit": 1}, "method": "One abrupt interface between two stoichiometric slabs in vacuum, at 0 K, with the film strained to the substrate. Indices are on the axes of each space group's standard setting. Each crystal was relaxed beforehand in r²SCAN+rVV10 in VASP. The learned potential PET-MAD ranked its faces and endings, and with D3 chose the arrangement, and but for magnetic metals and some other magnets set the film's thinning and inner displacements and each slab's far face, which DFT holds as they are. r²SCAN+rVV10 in our DFT code (PAW, 480 eV, dipole correction) relaxed up to 6 Å on each side of the interface, and the same atoms of each slab alone, for up to three pairs of endings. The values are those of the pair with the highest work of separation less the cost of its two cuts, which is the potential's less what the bare slabs gain in DFT.", "check_against_measurements": {"summary": "The works were compared with published values for 30 pairs. The 6 pairs of solid elements, whose values rest on estimated surface energies, were 0.27 J/m² off (root mean square), but the 24 of a metal on a carbide, nitride or boride, mostly measured as liquid drops and then raised by 28% (the median by which the solid metals' calculated surface energies exceed their liquids' measured surface tensions), were 1.3 J/m² too high on average, and their differences hardly beat predicting none (1.15 against 1.26 J/m²). The work functions of 41 faces, nearly all of elements, were 0.31 eV off, and 0.11 eV too low on average. Works between other compounds, and the distance, are unchecked. About a fifth of the library was added after this comparison: most of its magnets, ordered alloys and semimetals, every crystal of over 24 atoms, and those with Pr, Nd or a noble gas.", "properties": {"work of separation": {"bar": "missed, with an error in a change of 1.18 J/m², against a bar of 0.45 and 1.44 for predicting no change", "least_change_taken_as_resolved": "1.45 J/m²"}, "contact potential": {"bar": "missed, with an error in a change of 0.41 eV, against a bar of 0.30 and 0.82 for predicting no change", "least_change_taken_as_resolved": "0.45 eV"}}}, "warnings": ["Nothing tests how far the two crystals would react in time, or whether this interface could be grown. Other faces, endings or oxygen contents can give very different values."], "substrate": {"formula": "ThSe", "space_group": "Fm-3m", "lattice_lengths_A": [5.926, 5.926, 5.926], "face": "(100)", "cells_in_the_ending": 1, "outer_planes_before_relaxing": "ThSe, ThSe at 3.0 Å", "on_the_relaxed_bare_face": "each element's outermost atom lies at a depth of 0.0 Å for Se and 0.6 Å for Th", "bare_work_function_eV": 2.69}, "film": {"formula": "Fe2B", "space_group": "I4/mcm", "lattice_lengths_A": [5.081, 5.081, 4.226], "face": "(101)", "cells_in_the_ending": 1, "outer_planes_before_relaxing": "FeB, Fe at 0.5 Å, FeB at 1.8 Å, Fe at 2.2 Å", "on_the_relaxed_bare_face": "each element's outermost atom lies at a depth of 0.0 Å for Fe and 0.4 Å for B", "note": "The lattice lengths are the unstrained crystal's, and the bare levels the strained film's.", "bare_work_function_eV": 4.24}, "fit": "4 cells of Fe₂B(101) on 4 of ThSe(100), with [1-1-1] along [011], in 70.2 Å² and 116 atoms; the film is strained by +4.1% and +0.5% in the plane and −2.5% along its normal", "values": {"work_of_separation_J_per_m2": 2.07, "shortest_distance_across_A": 2.43, "contact_potential_eV": 1.56}, "standard_errors": {}, "definitions": {"work_of_separation_J_per_m2": "The energy to part the interface into two relaxed slabs, with the film still strained.", "shortest_distance_across_A": "The shortest distance between an atom of the substrate and one of the film.", "contact_potential_eV": "The film's work function less the substrate's, on the bare faces that join."}, "search": ["the learned potential PET-MAD, with D3's dispersion, relaxed 32 placings, and has a work of separation of 2.67 J/m² for this one", "ThSe ends, before relaxing and in one cell of its face, in ThSe, ThSe at 3.0 Å", "Fe₂B ends, before relaxing and in one cell of its face, in FeB, Fe at 0.5 Å, FeB at 1.8 Å, Fe at 2.2 Å", "the potential has no spin, and was given Cr in place of Fe", "in the search, ferromagnetic Fe₂B kept its bulk's structure throughout"], "other_endings": [], "bonding": "shortest distance across 2.43 Å (Fe–Se, the film's atom first); contacts within 1.17 times their covalent radii and 0.7 Å of both atoms' shortest: Fe–Se 8.5 per nm² at 2.43–2.89 Å, B–Th 5.7 per nm² at 2.67–3.21 Å, Fe–Th 10.0 per nm² at 2.76–3.17 Å", "structure": {"cell_A": [[4.191, 0.0, 0.0], [0.0, 16.762, 0.0], [0.0, 0.0, 34.56]], "symbols": "Th Se Th Se Th Se Th Se Th Se Th Se Th Se Th Se Th Se Th Se Th Se Th Se Th Se Th Se Th Se Th Se Fe B Fe Fe B Fe Fe B Fe Fe B Fe Fe B Fe Fe B Fe Fe B Fe Fe B Fe Fe B Fe Fe B Fe Fe B Fe Fe B Fe Fe B Fe Fe B Fe Fe B Fe Fe B Fe Fe B Fe Fe B Fe Fe B Fe Fe B Fe Fe B Fe Fe B Fe Fe B Fe Fe B Fe Fe B Fe Fe B Fe Fe B Fe Fe B Fe", "substrate_atoms": 32, "positions_from_the_learned_potential_A": [[2.12, 2.02, 7.11], [0.02, 16.69, 6.51], [0.01, 16.73, 9.6], [2.11, 2.06, 9.97], [2.12, 2.19, 12.82], [0.02, 0.08, 12.73], [0.25, 0.08, 15.86], [2.18, 2.25, 15.71], [2.12, 6.21, 7.11], [0.02, 4.12, 6.51], [0.01, 4.16, 9.6], [2.11, 6.25, 9.97], [2.12, 6.39, 12.96], [0.02, 4.29, 12.79], [4.18, 4.38, 15.98], [1.95, 6.48, 15.91], [2.12, 10.4, 7.11], [0.02, 8.31, 6.51], [0.01, 8.35, 9.6], [2.11, 10.44, 9.97], [2.13, 10.54, 13.07], [0.03, 8.46, 12.76], [4.08, 8.63, 15.95], [2.15, 10.68, 16.12], [2.12, 14.59, 7.11], [0.02, 12.5, 6.51], [0.01, 12.54, 9.6], [2.11, 14.63, 9.97], [2.11, 14.72, 12.84], [0.02, 12.61, 12.64], [0.1, 12.74, 15.72], [2.29, 14.8, 15.73], [0.77, 0.18, 28.05], [0.77, 2.42, 27.79], [2.86, 1.87, 27.53], [2.84, 16.4, 26.47], [3.89, 3.28, 26.21], [0.74, 1.33, 25.94], [2.82, 1.9, 24.89], [3.86, 16.71, 24.62], [0.72, 3.58, 24.36], [0.7, 1.35, 23.3], [2.79, 0.8, 23.04], [2.79, 3.04, 22.78], [0.68, 3.61, 21.72], [1.72, 1.66, 21.46], [3.81, 1.1, 21.19], [2.75, 3.07, 20.13], [0.65, 2.51, 19.87], [1.69, 0.56, 19.61], [3.78, 1.13, 18.55], [3.77, 3.37, 18.29], [1.67, 2.82, 18.03], [1.82, 12.76, 28.05], [1.81, 14.99, 27.79], [3.91, 14.44, 27.53], [3.89, 12.21, 26.47], [0.74, 15.85, 26.21], [1.79, 13.9, 25.94], [3.87, 14.47, 24.89], [0.72, 12.52, 24.62], [1.76, 16.15, 24.36], [1.75, 13.93, 23.3], [3.84, 13.37, 23.04], [3.83, 15.61, 22.78], [1.73, 16.18, 21.72], [2.77, 14.23, 21.46], [0.67, 13.68, 21.19], [3.8, 15.64, 20.13], [1.7, 15.09, 19.87], [2.74, 13.13, 19.61], [0.63, 13.71, 18.55], [0.63, 15.94, 18.29], [2.72, 15.39, 18.03], [2.87, 8.57, 28.05], [2.86, 10.8, 27.79], [0.76, 10.25, 27.53], [0.75, 8.02, 26.47], [1.79, 11.66, 26.21], [2.83, 9.71, 25.94], [0.73, 10.28, 24.89], [1.77, 8.33, 24.62], [2.81, 11.96, 24.36], [2.8, 9.74, 23.3], [0.7, 9.18, 23.04], [0.69, 11.42, 22.78], [2.78, 11.99, 21.72], [3.82, 10.04, 21.46], [1.72, 9.49, 21.19], [0.65, 11.45, 20.13], [2.75, 10.9, 19.87], [3.79, 8.94, 19.61], [1.68, 9.51, 18.55], [1.67, 11.75, 18.29], [3.77, 11.2, 18.03], [3.92, 4.37, 28.05], [3.91, 6.61, 27.79], [1.81, 6.06, 27.53], [1.8, 3.83, 26.47], [2.84, 7.47, 26.21], [3.88, 5.52, 25.94], [1.77, 6.09, 24.89], [2.82, 4.13, 24.62], [3.86, 7.77, 24.36], [3.84, 5.54, 23.3], [1.74, 4.99, 23.04], [1.74, 7.23, 22.78], [3.82, 7.8, 21.72], [0.67, 5.85, 21.46], [2.77, 5.3, 21.19], [1.7, 7.26, 20.13], [3.79, 6.71, 19.87], [0.64, 4.75, 19.61], [2.73, 5.32, 18.55], [2.72, 7.56, 18.29], [0.62, 7.01, 18.03]], "relaxed_positions_A": [[2.12, 2.02, 7.11], [0.02, 16.69, 6.51], [0.01, 16.73, 9.6], [2.11, 2.06, 9.97], [2.14, 2.17, 12.84], [0.05, 0.07, 12.73], [0.29, 0.05, 15.91], [2.27, 2.16, 15.74], [2.12, 6.21, 7.11], [0.02, 4.12, 6.51], [0.01, 4.16, 9.6], [2.11, 6.25, 9.97], [2.12, 6.35, 12.89], [0.03, 4.26, 12.78], [4.27, 4.28, 16.01], [2.07, 6.38, 15.84], [2.12, 10.4, 7.11], [0.02, 8.31, 6.51], [0.01, 8.35, 9.6], [2.11, 10.44, 9.97], [2.16, 10.54, 12.92], [0.04, 8.44, 12.75], [4.15, 8.54, 15.95], [2.23, 10.62, 15.89], [2.12, 14.59, 7.11], [0.02, 12.5, 6.51], [0.01, 12.54, 9.6], [2.11, 14.63, 9.97], [2.16, 14.72, 12.85], [0.05, 12.62, 12.62], [0.23, 12.7, 15.7], [2.35, 14.75, 15.74], [0.71, 0.21, 28.09], [0.71, 2.44, 27.82], [2.8, 1.89, 27.56], [2.78, 16.43, 26.5], [3.83, 3.3, 26.24], [0.68, 1.35, 25.98], [2.76, 1.92, 24.92], [3.8, 16.73, 24.66], [0.66, 3.61, 24.39], [0.64, 1.38, 23.34], [2.73, 0.82, 23.07], [2.74, 3.06, 22.8], [0.65, 3.64, 21.73], [1.69, 1.66, 21.47], [3.78, 1.13, 21.19], [2.71, 3.08, 20.18], [0.63, 2.54, 19.87], [1.66, 0.58, 19.56], [3.77, 1.15, 18.52], [3.84, 3.29, 18.45], [1.73, 2.81, 18.06], [1.76, 12.78, 28.09], [1.76, 15.02, 27.82], [3.85, 14.46, 27.56], [3.83, 12.24, 26.5], [0.68, 15.87, 26.24], [1.73, 13.92, 25.98], [3.81, 14.49, 24.92], [0.66, 12.54, 24.66], [1.71, 16.18, 24.39], [1.69, 13.95, 23.34], [3.78, 13.4, 23.07], [3.78, 15.63, 22.8], [1.68, 16.2, 21.73], [2.73, 14.22, 21.49], [0.63, 13.7, 21.18], [3.71, 15.66, 20.2], [1.62, 15.12, 19.86], [2.69, 13.16, 19.57], [0.57, 13.73, 18.54], [0.62, 15.87, 18.45], [2.73, 15.37, 18.07], [2.81, 8.59, 28.09], [2.8, 10.83, 27.82], [0.7, 10.27, 27.56], [0.69, 8.05, 26.5], [1.73, 11.68, 26.24], [2.77, 9.73, 25.98], [0.67, 10.3, 24.92], [1.71, 8.35, 24.66], [2.75, 11.99, 24.39], [2.74, 9.76, 23.34], [0.64, 9.21, 23.07], [0.64, 11.44, 22.8], [2.72, 12.0, 21.72], [3.8, 10.01, 21.5], [1.69, 9.5, 21.18], [0.55, 11.45, 20.2], [2.62, 10.93, 19.83], [3.81, 9.0, 19.53], [1.69, 9.54, 18.41], [1.57, 11.76, 18.45], [3.7, 11.25, 18.06], [3.86, 4.4, 28.09], [3.85, 6.64, 27.82], [1.75, 6.08, 27.56], [1.74, 3.86, 26.5], [2.78, 7.49, 26.24], [3.82, 5.54, 25.98], [1.72, 6.11, 24.92], [2.76, 4.16, 24.66], [3.8, 7.8, 24.39], [3.78, 5.57, 23.34], [1.69, 5.02, 23.07], [1.7, 7.25, 22.79], [3.8, 7.82, 21.71], [0.66, 5.86, 21.47], [2.75, 5.32, 21.18], [1.7, 7.28, 20.16], [3.8, 6.72, 19.84], [0.67, 4.78, 19.55], [2.78, 5.34, 18.43], [2.85, 7.54, 18.42], [0.76, 6.95, 18.06]], "largest_force_eV_per_A": 0.066}, "run_times": ["structure search with the learned potential PET-MAD and D3 (116 atoms): 209 s on 16 vCPUs (AMD EPYC).", "r²SCAN+rVV10 relaxation of a slab in our DFT code, 3 runs (32 to 116 atoms): 140 to 2,445 s each on 16 vCPUs (Intel Xeon).", "r²SCAN+rVV10 single point of a slab in our DFT code (116 atoms): 7,115 s on 16 vCPUs (Intel Xeon).", "r²SCAN+rVV10 single point of a slab in our DFT code, 2 runs (32 to 84 atoms): 69 to 225 s each on 16 vCPUs (Intel Xeon)."]}